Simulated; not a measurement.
{"formula": "TaHTeSe", "space_group": "R3m", "property": "electric field gradients and quadrupole couplings", "method": {"name": "r²SCAN+rVV10", "program": "dft", "known_error": "In our tests on 74 crystals, 83 quadrupole couplings of various elements lay typically 10% from the measured ones, and within 25% four times in five, though small ones can be far off."}, "notes": ["The gradients are for atoms at rest. Vzz is the tensor's principal value of largest size. A coupling is the size of eQVzz/h, for the isotope's tabulated quadrupole moment Q (Stone, IAEA, INDC(NDS)-0833, 2021).", "Spin–orbit coupling is left out, which can move the gradients at and beside Ta and Te. In our tests it moved some heavy elements' by next to nothing, and Bi's in Bi₂Se₃ by over half.", "Our tests had no ²H.", "The remaining notes are on the crystal's structure and ground state.", "The gap in r²SCAN+rVV10 is typically 20 to 30% too narrow, by our tests.", "With spin–orbit coupling a gap in r²SCAN+rVV10 is usually too narrow, so it needn't be nearer the real one than the gap without."], "structure": {"cell": {"a": 3.508, "c": 21.13}, "sites": [["Ta", "3a", 0, 0, 0], ["H", "3a", 0, 0, 0.3374], ["Te", "3a", 0, 0, 0.7601], ["Se", "3a", 0, 0, 0.5865]], "relaxed_in": "r²SCAN+rVV10", "starting_structure": "a calculated one from the Alexandria database"}, "values": {"sites": {"Ta": {"Vzz_1e21_V_per_m2": -9.01, "asymmetry": 0.0, "isotope": "181Ta", "quadrupole_coupling_size_MHz": 691, "highest_NQR_line_MHz": 148}, "H": {"Vzz_1e21_V_per_m2": -0.64, "asymmetry": 0.0, "Vzz_axis": "along c", "isotope": "2H", "quadrupole_coupling_size_MHz": 0.044, "highest_NQR_line_MHz": 0.033}, "Te": {"Vzz_1e21_V_per_m2": -6.17, "asymmetry": 0.0}, "Se": {"Vzz_1e21_V_per_m2": -2.15, "asymmetry": 0.0}}}, "ground_state": {"method": "r²SCAN+rVV10", "program": "dft", "energy_above_hull_meV_per_atom": 8, "magnetic_order": "none"}, "run_times": {"this_property": ["r²SCAN+rVV10 single point with electric field gradients (4 atoms, 578 k-points): 10 s on 4 vCPUs (Intel Xeon)."]}}